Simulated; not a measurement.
{"formula": "Sr2MgIrO6", "space_group": "I4/m", "property": "dielectric response", "method": {"name": "r²SCAN finite displacements for the vibrations and the Born charges, by forces and Berry phases, and HSE06 perturbation theory for the electronic permittivity, at 0 K, in its magnetic order and averaged over that order's domains", "program": "dft", "known_error": "In our tests of this method on magnetic insulators in which HSE06 gave a value, most of them with a U, the electronic permittivity was typically 5% from the measured one (12 crystals, whose mean errors reached 10%), and the static one typically 7% (15, many measured at room temperature, whose mean errors reached 21%), but no tested crystal had a moment on a 4d or 5d metal."}, "notes": ["Perturbation theory here doesn't take r²SCAN with spin, so the electronic permittivity is HSE06's, on the same structure.", "The indices and the reflectance, at normal incidence, hold well below the gap and above the vibrations, and the polarisability is by Clausius and Mossotti's relation. A single permittivity is a mean over directions, and the single index and the reflectance follow from the mean electronic permittivity. The principal indices are listed lowest first, and the birefringence is their spread.", "Tensors have x along a and y in the plane of a and b, and a Born tensor is that of the atom at its site's listed position, with a row for each direction of the field. An element's sites are numbered in the structure's order.", "The listed frequencies are harmonic, at Γ and transverse, with each degenerate set given once. Stability away from Γ wasn't calculated.", "The values leave out spin–orbit coupling.", "The remaining notes are on the crystal's structure and ground state.", "The magnetic orders were compared without spin–orbit coupling, which is strong on Ir, and can change which is lowest.", "r²SCAN can choose the wrong magnetic order, or give one to a crystal that really has none."], "caution": "Some of these results are doubtful; see the notes after them.", "structure": {"cell": {"a": 5.554, "c": 7.935}, "sites": [["Sr", "4d", 0, 0.5, 0.25], ["Mg", "2a", 0, 0, 0], ["Ir", "2b", 0, 0, 0.5], ["O", "4e", 0, 0, 0.2575], ["O", "8h", 0.2241, 0.2913, 0]], "relaxed_in": "r²SCAN", "starting_structure": "a calculated one from the Open Quantum Materials Database"}, "values": {"static_permittivity": 18.2, "electronic_permittivity": 5.2, "ionic_permittivity": 13.0, "refractive_index": 2.28, "principal_refractive_indices": [2.269, 2.269, 2.304], "birefringence": 0.035, "reflectance_below_the_gap": 0.152, "electronic_polarisability_Å3_per_formula_unit": 17.0, "static_permittivity_tensor": [[18.8, 0, 0], [0, 18.8, 0], [0, 0, 16.9]], "electronic_permittivity_tensor": [[5.15, 0, 0], [0, 5.15, 0], [0, 0, 5.31]], "born_charges_e": [{"site": "Sr", "mean": 2.52, "tensor": [[2.48, -0.09, 0], [0.09, 2.48, 0], [0, 0, 2.6]]}, {"site": "Mg", "mean": 3.26, "tensor": [[3.26, 0.28, 0], [-0.28, 3.26, 0], [0, 0, 3.27]]}, {"site": "Ir", "mean": 5.99, "tensor": [[5.97, 0.01, 0], [-0.01, 5.97, 0], [0, 0, 6.02]]}, {"site": "O1", "mean": -2.36, "tensor": [[-1.72, -0.06, 0], [0.06, -1.72, 0], [0, 0, -3.63]]}, {"site": "O2", "mean": -2.39, "tensor": [[-3.09, -0.91, 0], [-0.91, -2.29, 0], [0, 0, -1.81]]}], "infrared_active_frequencies_cm-1": [130, 147, 276, 325, 333, 364, 366, 654, 658], "permittivity_that_each_adds": [4.43, 1.51, 0.25, 3.21, 1.8, 0.13, 0.3, 0.89, 0.43], "other_optical_frequencies_cm-1": [37, 137, 143, 153, 303, 401, 404, 592, 599, 790], "highest_polar_longitudinal_frequency_cm-1": 764}, "ground_state": {"method": "r²SCAN", "program": "dft", "energy_above_hull_meV_per_atom": 0, "magnetic_order": "antiferromagnetic", "kind_of_order_is_decided_in_this_method": false}, "notes_on_the_results": {"notes": ["Of the 13.0 that the ions add to the mean permittivity, 4.43 comes from the vibration at 130 cm⁻¹ (kinetic energy 63% Sr, 24% Ir and 12% O), 3.21 from that at 325 cm⁻¹ (56% O, 32% Mg and 11% Ir) and 1.80 from that at 333 cm⁻¹ (52% Mg and 45% O). The polar vibrations' mean frequency, weighted by what each adds and taken over inverse squares, is 182 cm⁻¹.", "The lowest optical vibration's kinetic energy is 96% O, and the highest one's 100% O.", "Where the gap without exact exchange is narrow or closed, as it is here, HSE06's electronic permittivity can be far off.", "The structure's symmetry forbids piezoelectricity.", "For comparison, the crystal was relaxed again and calculated wholly in PBEsol, with a U of 2.5 eV on Ir. Its volume there is 1.0% smaller, and its space group is P-1. Its gap on the k-mesh is then 0.17 eV. That gives a mean electronic permittivity of 9.13 and a static one of 22.4, with the lowest vibration at 45 cm⁻¹. That relaxation, and any run in PBEsol with phonons or Berry phases, count in this record's times, but not in its values.", "The remaining notes are on the crystal's structure and ground state.", "The crystal's relaxation began in space group R-3 with 10 atoms in the primitive cell, and didn't keep that symmetry, though it ended within 0.03 Å of some that it had lacked.", "The magnetic order is undecided, since the states that were compared may fill their orbitals differently.", "Without a U, the gap in r²SCAN of a compound with moments on an open d shell can be several times too narrow."]}, "run_times": {"this_property": ["r²SCAN finite-difference Γ-point phonons with their ground state (20 atoms, 150 k-points, spin-polarised): 14 min on 16 vCPUs (Intel Xeon).", "r²SCAN single point with Berry-phase polarisation, 31 runs (20 atoms, 245 k-points, spin-polarised): 20 s to 2.4 min each on 16 vCPUs (Intel Xeon), summing to 41 min.", "HSE06 single point (20 atoms, 36 k-points, spin-polarised): 63 s on 16 vCPUs (Intel Xeon).", "HSE06 DFPT permittivity and Born charges with their ground state (20 atoms, 36 k-points, further k-points of its own for the field's response, spin-polarised): 13 min on 32 vCPUs (Intel Xeon).", "PBEsol+U single point, 12 runs (20 atoms, spin-polarised): from 10 s (24 k-points, light settings) to 23 s (36 k-points) on 4 vCPUs (AMD EPYC), summing to 3.2 min.", "PBEsol+U single point (20 atoms, 192 k-points, spin-polarised): 22 s on 16 vCPUs (AMD EPYC).", "PBEsol+U search for the lowest filling of the orbitals, 2 runs (20 atoms, 12 k-points, spin-polarised, light settings): 6 to 7 s each on 4 vCPUs (AMD EPYC).", "PBEsol+U relaxation, 2 runs (20 atoms, spin-polarised): 20 s (150 k-points, 2 steps) and 46 s (72 k-points, 11 steps) on 16 vCPUs (AMD EPYC).", "PBEsol+U single point with band energies, 2 runs (20 atoms, 150 k-points, spin-polarised): 18 s (bands at 67 k-points) and 34 s (bands at 275 k-points) on 16 vCPUs (AMD EPYC).", "PBEsol+U DFPT Γ-point phonons, permittivity and Born charges with their ground state (20 atoms, 150 k-points, further k-points of its own for the field's response, spin-polarised): 7.3 min on 16 vCPUs (Intel Xeon).", "Together these used 25 vCPU-hours."]}}